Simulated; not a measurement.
{"formula": "La2CuO4", "space_group": "Cmce", "property": "vacancy", "of": {"defect": "La vacancy", "charge": 0}, "method": {"name": "r²SCAN supercell, relaxed in a fixed cell", "program": "dft", "known_error": "In 25 pure metals the vacancy's energy was 0.3 eV from the measured one on average and up to 1.1 eV off, and five vacancies other than O's in compounds with a gap were 0.2 to 1.1 eV too low; no alloy or metallic compound was checked, and of magnetic compounds only two oxides, whose O vacancies were 0.3 and 0.9 eV too high."}, "notes": ["Only the neutral defect was calculated, though in a crystal with a gap a charged one may cost less.", "The remaining notes are on the crystal's structure and ground state.", "A real form can lie above another if it is made at high pressure or temperature. DFT can also misrank two forms, as r²SCAN puts rutile above anatase, and hcp Co above bcc.", "r²SCAN can choose the wrong magnetic order, or give one to a crystal that really has none."], "caution": "The crystal's structure or ground state is in some doubt; see the notes after the results.", "values": {"formation_energy_with_its_atom_put_in_its_element_eV": null, "element_as": null, "change_of_net_moment_muB": null}, "structure": {"cell": {"a": 5.324, "b": 13.143, "c": 5.454}, "sites": [["La", "8f", 0, 0.1389, 0.4888], ["Cu", "4a", 0, 0, 0], ["O", "8e", 0.25, 0.4901, 0.25], ["O", "8f", 0, 0.1856, 0.0517]], "relaxed_in": "r²SCAN", "starting_structure": "a measured one from the Crystallography Open Database"}, "ground_state": {"method": "r²SCAN", "program": "dft", "energy_above_hull_meV_per_atom": 25, "magnetic_order": "antiferromagnetic"}, "notes_on_the_results": {"notes": ["Its energy isn't settled. One O lies 7.9 Å away, about as far as the supercell reaches, yet its bond to one Cu, which is 7.2 Å from the defect, goes from 2.46 to 2.20 Å. So the distortion may be that of the defect and its copies together, and a lone one's may differ. In a supercell of 84 atoms that repeats every 10.9 Å, the calculation gave 8.50 eV for the vacancy, against double hcp La (space group P6_3/mmc). The cell's net moment changed by 3.00 μB. A lone vacancy's energy in this crystal may be very different, so nothing here counts as a value. A learned potential (PET-OMat) gave DFT its first guess. Four further starting structures for DFT had a new bond between two of the vacancy's anions. Those gave no clearly lower form.", "The remaining notes are on the crystal's structure and ground state.", "The crystal lies 25 meV per atom above another structure of this formula, one from the Materials Project in space group I4/mmm.", "Without a U, the gap in r²SCAN of a compound with moments on an open d shell can be several times too narrow."]}, "run_times": {"this_property": ["The learned potential PET-OMat, relaxations of a supercell with a vacancy (83 atoms, 1 defect position): 89 s on 16 vCPUs (AMD EPYC).", "r²SCAN relaxation in a fixed cell, 7 runs (16 k-points, spin-polarised): from 2.9 min (84 atoms, 5 steps) to 13 min (83 atoms, 17 steps) on 16 vCPUs (AMD EPYC), summing to 44 min.", "r²SCAN single point, 9 runs (spin-polarised): from 17 s (14 atoms, 270 k-points) to 5.1 min (83 atoms, 45 k-points) on 16 vCPUs (AMD EPYC), summing to 21 min.", "r²SCAN single point (14 atoms, 96 k-points, spin-polarised): 25 s on 4 vCPUs (AMD EPYC).", "Together these used 18 vCPU-hours.", "Its runs, timed or not, include those on the perfect crystal, but not any shared ones behind its element's energy."]}}